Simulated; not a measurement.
{"formula": "KAgF3", "space_group": "Pnma", "property": "lattice thermal conductivity", "of": {"temperature_K": 600}, "method": {"name": "the phonons' Boltzmann equation with three-phonon, four-phonon and isotope scattering but none by spins, and wave-like tunnelling between branches, on forces from r²SCAN", "program": "The DFT code, phono3py 4.13 and FourPhonon 1.3, with our own scripts for the force constants", "known_error": "In our tests near 300 K, some in PBEsol, crystals that were too anharmonic for this method or had imaginary modes came out at 0.3 to 4 times the measured value."}, "notes": ["The forces are those of the antiferromagnetic state that was calculated, at 0 K. Heat that the spins carry is left out, and so is their scattering of phonons. That scattering would lower the lattice's part, above all where the spins are disordered. In our test at 300 K, MnF₂, MnO and MnTe, and NiO and Fe₂O₃ with a U, came out at 0.7 to 1.4 times their measured conductivities, but Cr₂O₃ at 3.4 times.", "An element's sites are numbered in the order in which the structure lists them.", "Wavevectors q are in the reciprocal axes of the conventional cell.", "The remaining notes are on the crystal's structure and ground state.", "r²SCAN can choose the wrong magnetic order, or give one to a crystal that really has none."], "caution": "Some of these results are doubtful; see the notes after them.", "structure": {"cell": {"a": 6.371, "b": 8.358, "c": 6.039}, "sites": [["K", "4c", 0.0553, 0.25, 0.5113], ["Ag", "4a", 0, 0, 0], ["F", "4c", -0.0166, 0.25, 0.067], ["F", "8d", 0.1869, 0.5347, 0.2785]], "relaxed_in": "r²SCAN", "starting_structure": "a measured one from the Crystallography Open Database"}, "values": {"conductivity_W_per_m_K": null}, "ground_state": {"method": "r²SCAN", "program": "dft", "energy_above_hull_meV_per_atom": 0, "magnetic_order": "antiferromagnetic"}, "notes_on_the_results": {"notes": ["The conductivity isn't settled, since in displacements as large as thermal motion's at 600 K the cubic forces are 39.6% of the harmonic ones, and we trust force constants of the lattice at rest only up to 30%. The fitted force constants give no imaginary phonon.", "Its phonons' widths are on average 25.2% of their frequencies, counting none as over 100%, where we trust this perturbation theory only up to 8%. Without four-phonon scattering, whose calculated rates are unsure once they are so high, the mean width would be 12.3%. The solution itself came to 0.75 W/(m K), as a mean over directions. That and the figures below may be far off, and count as no values. In our tests, crystals that were too anharmonic mostly came out at 0.4 to 0.9 times their measured conductivities, but CuI at 4 times. The force constants were fitted to the forces in 70 randomly displaced supercells, without the long-range forces of Born charges, for which the crystal's gap in r²SCAN is too narrow.", "By direction, the solution came to 0.59 W/(m K) along a, 0.97 along b and 0.67 along c.", "The heat capacity is 2.52 MJ/(m³ K). In displacements as large as classical thermal motion's, the cubic forces are 40% of the harmonic ones. The strongest bonds set that figure, which says little of a loosely held atom. Over all the modes, most of which carry little heat, the phonons' widths are on average 25.2% of their frequencies, and would be 12.3% without four-phonon scattering. Four-phonon collisions make 29% of the scattering of those that carry the heat.", "Half of the heat is carried by phonons below 50 cm⁻¹, and nine tenths below 383, in a spectrum that reaches 457. Half is carried by free paths of over 1.1 nm, in modes that hold 2.3% of the heat capacity. Half is carried by phonons that are faster than 1.9 km/s, and half by those that live longer than 0.66 ps. These medians follow whichever modes still carry the heat, so more scattering can raise them.", "By frequency, in steps of 50 cm⁻¹ from zero, the shares of the heat are 49, 16, 6, 2, 4, 1, 8 and 10%, with 4% above 400. By branch, counted from the lowest at each wavevector, the first 6 carry 21, 17, 17, 3, 2 and 1%, and the other 54 together 40%.", "These are the 8 modes with the largest shares of the heat on this mesh of 315 wavevectors, each with its number of equivalent wavevectors, its frequency, speed and lifetime, and their joint share: branch 3 at q = (1/7, 0, 0), ×2, 27 cm⁻¹, 3.5 km/s, 4.3 ps, 2.6%; branch 3 at q = (0, 0, 1/9), ×2, 22 cm⁻¹, 3.6 km/s, 5.0 ps, 2.3%; branch 3 at q = (1/7, 0, 1/9), ×4, 38 cm⁻¹, 3.8 km/s, 1.7 ps, 1.8%; branch 1 at q = (1/7, 1/5, 1/9), ×8, 21 cm⁻¹, 1.8 km/s, 3.8 ps, 1.7%; branch 3 at q = (1/7, 1/5, 1/9), ×8, 50 cm⁻¹, 3.8 km/s, 0.75 ps, 1.6%; branch 1 at q = (1/7, 0, 0), ×2, 13 cm⁻¹, 1.7 km/s, 11 ps, 1.5%; branch 1 at q = (1/7, 0, 1/9), ×4, 14 cm⁻¹, 1.5 km/s, 8.2 ps, 1.5%; branch 1 at q = (0, 1/5, 1/9), ×4, 19 cm⁻¹, 1.9 km/s, 4.8 ps, 1.4%. The modes nearest Γ also stand for the longer waves that the mesh misses, so their shares, and those of the lowest frequencies, depend on the mesh. The four-phonon rates are sampled at random, so the lifetime and share of a mode that is scattered mostly that way can be far off.", "It would be 23% higher without four-phonon scattering, the same with one isotope of each element, and 2% lower by relaxation times, which treat every collision as resisting the flow. Tunnelling between modes gives 56% of it, or 0.42 W/(m K), which is left out of the shares of the heat above. Our own correction for the longest sound waves, which phono3py's mesh samples poorly, gives 5% of the conductivity. In grains of 100 nm, whose walls scatter every phonon, it is 0.73 W/(m K), or 97% as much. That includes 0.42 W/(m K) of tunnelling, which was calculated again with the walls' scattering added to the modes' widths. Of the heat in those grains, tunnelling aside, half is carried below 52 cm⁻¹ and nine tenths below 383, and the lowest three branches carry 53%. With tunnelling, the conductivity within such a grain is 0.58 W/(m K) along a, 0.96 along b and 0.66 along c. Tunnelling isn't calculated again for the mean values without four-phonon scattering and with one isotope of each element, but is held at 0.42 W/(m K).", "By the fitted force constants, the lowest optical mode at Γ is 62 cm⁻¹, moving the atoms mostly along b, with 57% of its kinetic energy on Ag, 25% on F (17% on F2) and 18% on K; and the lowest mode of the waves that double the cell, at q = (0, 1/2, 0), is 36 cm⁻¹, moving the atoms mostly along a, with 51% of its kinetic energy on Ag, 29% on F (20% on F2) and 20% on K. Under 40 cm⁻¹ the fit can be off by tens of cm⁻¹, and can hide a weak instability. A mode can be low because its atoms are heavy, so these shares needn't show which atom is held most loosely.", "At 600 K its phonons are strongly damped. Heat then also shifts their frequencies, which is left out, and can change the value by a third or more.", "A separate calculation of its harmonic spectrum, by frozen waves, found no imaginary mode at its own wavevectors.", "The remaining notes are on the crystal's structure and ground state.", "The crystal's relaxation moved far from the starting structure.", "Without a U, the gap in r²SCAN of a compound with moments on an open d shell can be several times too narrow."]}, "run_times": {"this_property": ["Drawing of randomly displaced supercells: 2 s on 4 vCPUs (Intel Xeon).", "r²SCAN single point, 74 runs (spin-polarised): from 38 s (60 atoms, 18 k-points) to 4.2 min (100 atoms, 36 k-points) on 16 vCPUs (AMD EPYC), summing to 1.8 h.", "phono3py and FourPhonon, phonon Boltzmann transport with three-phonon scattering and randomly sampled four-phonon processes, after a fit of force constants to given forces (20 atoms, 315 three-phonon q-points): 4.4 min on 16 vCPUs (AMD EPYC).", "Together these used 30 vCPU-hours."]}}